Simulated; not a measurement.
{"fragment": "Al(CH3)2Cl", "formula": "AlC2H6Cl", "face": "Ni(111)", "about": "Part of a network of reactions for the thermal atomic layer deposition of Ni on itself. The slab was cut from the crystal at rev-vdW-DF2's lattice (a = 3.497 Å), and is 6.1 Å thick, with its lowest 50% of atoms held. It's a magnet in rev-vdW-DF2, with up to 0.7 μB on an atom, and the learned potentials that proposed its structures take no spin. In rev-vdW-DF2's tests of this slab with Cl, CO and an adatom, a finer k-mesh than the energies' moved an energy of adsorption by up to 0.01 eV (0.8%), a wider cell (where the site was the same) by 0.007 eV (0.4%), and more held layers by 0.01 eV (0.6%), where the percentages are of those energies' mean size. r²SCAN+rVV10 makes the clean slab a stronger magnet than rev-vdW-DF2 does (0.81 μB an atom against 0.65), and can stand apart on it: counted from CH₄ and H₂, it puts a C atom 0.48 eV higher, against at most 0.13 on the pure metals without spin.", "method": "Plane-wave PAW DFT. rev-vdW-DF2 made the structures and vibrations, from starts that learned potentials proposed, and r²SCAN+rVV10, optB88-vdW and RPBE are single points on those structures. optB88-vdW is close kin to rev-vdW-DF2, so their agreement shows little, and RPBE has no dispersion, so it binds large fragments too weakly. A star marks what is adsorbed. Each fragment is alone in its cell on a clean face, where a film that grows is crowded and rough. Energies are electronic, with no zero-point energy unless they say so. The slab is Ni64, with its lowest 32 atoms held, in a cell of 0.85 nm² by 25 Å, with a dipole correction. Its k-mesh is 2×2 shifted for structures and 3×3 shifted for energies, which are extrapolated from a Gaussian smearing of 0.2 eV. Each energy had a search for lower electronic states. rev-vdW-DF2's also tested for a magnet, and the other methods have spin only where it found one. Free molecules and solids were relaxed in rev-vdW-DF2 too, in cells and meshes of their own, and each method has one cutoff for them and the slab. Atoms count as bonded within 1.22 times the sum of their covalent radii plus 0.1 Å, and hollows of different stacking aren't told apart. Wavenumbers are with the slab held still, so by the reduced mass the stretch of a bond to one of its atoms is too low, by up to about half where that atom is much the lighter.", "search": "The learned potential PET-MAD relaxed 112 starts, which were made by bringing the free molecule down onto the face, and as that could put its centre on the slab, 48 more that were docked. It then tried 64 changes to the lowest. Another learned potential relaxed 144 more starts. DFT relaxed 5 of the proposed structures.", "known_errors": ["Against 9 binding energies of H, O and small molecules on Ru, Rh and Ir, derived from measurements, the mean absolute error was 0.33 eV (29% of the mean size) in rev-vdW-DF2, 0.49 (43%) in r²SCAN+rVV10, 0.33 (29%) in optB88-vdW and 0.29 (25%) in RPBE. In rev-vdW-DF2, all of them were too strong. RPBE's error is mostly that of NH₃ and two alkanes, which it binds too weakly or not at all. In rev-vdW-DF2, 7 differences between them of over 0.2 eV (0.61 on average) were 25% off, and 100% had the right sign. So rev-vdW-DF2 missed our pass mark (0.2 eV and 25%, with differences under 50% off and 85% right in sign). Trends between faces are barely tested. No measured case had a halogen, a precursor or a large ligand, or was on Mo or a compound.", "In all 26 whole reactions that were checked against tabulated enthalpies (of metal halides, carbonyls and RuO₄), all four methods put the way from the gaseous precursor to the film too far uphill, by a mean 1.6 to 1.9 eV a molecule (47% to 57% of the mean size). Their spread doesn't show this error, and how it's shared among the steps is unknown.", "A random 75 early fragments were searched again, about three times as hard and from another seed. In rev-vdW-DF2 that found a state over 0.1 eV lower (3% of a mean formation energy) in 6 of them, by at most 0.8 eV. The larger ones among them had had about 50 to 65 starts on PET-MAD, where later ones have 112."], "first_starts_that_became_something_else_on_PET-MAD": {"Al(CH3)* + CH3* + Cl*": 61, "Al(CH3)2* + Cl*": 26, "Al(CH3)Cl* + CH3*": 20}, "adsorption_energy_eV": {"reaction": "Al(CH3)2Cl(g) → Al(CH3)2Cl*", "rev-vdW-DF2": -1.53, "r²SCAN+rVV10": -1.85, "optB88-vdW": -1.47, "RPBE": -0.17, "range": "1.68 eV, 134% of their mean size (0.38 eV without RPBE)", "signs": "agree"}, "formation_energy_eV": {"reaction": "Al(solid) + 2 CH4(g) + HCl(g) → Al(CH3)2Cl* + 1.5 H2(g)", "rev-vdW-DF2": -1.38, "r²SCAN+rVV10": -1.62, "optB88-vdW": -1.54, "RPBE": 0.08, "range": "1.70 eV, 147% of their mean size (0.24 eV without RPBE)", "signs": "differ, but only by RPBE's"}, "desorption": {"about": "Whole, by detailed balance with an ideal gas, assuming that every collision sticks with no barrier, on 15 sites a nm². It may react sooner. The adsorbate's atoms vibrate harmonically on a rigid slab, with imaginary modes and those under 50 cm⁻¹ raised to that, which understates the entropy of what is loosely bound.", "°C": [200, 300, 400], "rev-vdW-DF2_zero_point_change_on_adsorbing_eV": -0.01, "free_energy_of_adsorption_at_10_Pa_eV": {"rev-vdW-DF2": [-0.22, 0.04, 0.3], "r²SCAN+rVV10": [-0.54, -0.27, -0.01], "optB88-vdW": [-0.16, 0.11, 0.37]}, "log10_rate_constant_per_s": {"rev-vdW-DF2": [1.6, 4.3, 6.1], "r²SCAN+rVV10": [-1.8, 1.5, 3.7], "optB88-vdW": [2.2, 4.8, 6.6], "range": [4.0, 3.3, 2.9]}, "unbound_at_this_structure_or_too_weakly_bound_for_a_rate_in": ["RPBE"]}, "in_rev-vdW-DF2": {"bonded": "Al to 3 Ni; C to 1 Ni; Cl to 3 Ni", "bonds_to_the_slab_Å": {"Al1–Ni(s)": [2.33, 2.41, 2.47], "C2–Ni(s)": [2.14], "Cl10–Ni(s)": [2.29, 2.38, 2.4]}, "own_bonds_Å": {"Al1–C2": 2.13, "Al1–C6": 1.96}, "bader_charge_e": 0.34, "bader_charges_e": {"Al1": 2.06, "C2": -0.61, "C6": -0.71, "Cl10": -0.53}, "work_function_eV": {"clean": 5.33, "with_it": 4.72}, "d_band_centre_of_the_bonded_atoms_when_clean_eV": -1.46, "moment_of_the_cell_μB": {"clean": 41.45, "with_it": 40.7}, "largest_move_of_a_slab_atom_Å": 0.24, "wavenumbers_cm-1": "63 69 73 86 103 110 133 150 176 191 206 283 408 455 631 648 663 675 1156 1170 1357 1371 1392 1403 2864 2909 2935 2967 3010 3022", "poses_and_their_eV_above_it_on_the_structures_mesh": [["Al to 3 Ni; C to 1 Ni; Cl to 3 Ni", 0.0], ["Al to 3 Ni; Cl to 1 Ni", 0.09]], "structure_Å": "Al1 0.00 0.00 1.96; C2 -1.85 -0.98 2.32; H3 -2.10 -0.16 3.02; H4 -1.35 -1.80 2.87; H5 -2.84 -1.40 2.03; C6 0.86 0.24 3.70; H7 1.69 0.95 3.62; H8 1.26 -0.72 4.06; H9 0.15 0.62 4.46; Cl10 -1.54 2.41 1.90; Ni(s) -1.53 -0.65 0.23; Ni(s) 1.00 -0.61 -0.05; Ni(s) -0.26 1.56 0.06; Ni(s) -2.78 1.56 0.05; Ni(s) -1.51 3.74 0.04"}, "doubts": ["Some of these results are doubtful; see the notes after them."], "notes_on_the_results": {"doubts": ["It has a pose 0.14 eV lower in rev-vdW-DF2 that counts as broken, though its Al–C distance is only 2.81 Å, so its energy depends on where a bond is taken to end.", "In DFT 3 of its 5 starts didn't stay whole, and the lowest of those became Al(CH3)Cl* + CH3*, so this minimum may be a high and short-lived one, whose energy is no guide to how strongly the face binds it."]}, "run_times": ["a search for a fragment's poses with the learned potential PET-MAD (74 atoms): 1,285 s on 16 vCPUs (AMD EPYC).", "relaxations with a learned potential, and not DFT (74 atoms): 29 s on one shared H100.", "rev-vdW-DF2 relaxation of a slab, 6 runs (64 to 74 atoms): 78 to 601 s each on 16 vCPUs (AMD EPYC).", "rev-vdW-DF2 single point on a slab, with a search for lower electronic states, 4 runs (64 to 74 atoms): 123 to 237 s each on 16 vCPUs (AMD EPYC, Intel Xeon).", "r²SCAN+rVV10 single point on a slab, with a search for lower electronic states, 2 runs (64 to 74 atoms): 859 to 1,024 s each on 16 vCPUs (AMD EPYC, Intel Xeon).", "optB88-vdW single point on a slab, with a search for lower electronic states, 2 runs (64 to 74 atoms): 190 to 463 s each on 16 vCPUs (AMD EPYC, Intel Xeon).", "RPBE single point on a slab, with a search for lower electronic states, 2 runs (64 to 74 atoms): 153 to 187 s each on 16 vCPUs (AMD EPYC, Intel Xeon).", "rev-vdW-DF2 force constants of an adsorbate by finite differences in the DFT code, 2 runs (74 atoms): 775 to 999 s each on 16 vCPUs (AMD EPYC)."]}